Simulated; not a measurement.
{"formula": "SrHI", "space_group": "P4/nmm", "property": "orbital make-up of the electronic states", "method": {"name": "r²SCAN+rVV10, with Löwdin's projections of the states", "program": "our DFT code", "known_error": "In our tests on 61 crystals, our DFT code and VASP agreed within 0.05 eV on a centre and 1 point on a share nine times in ten, but another choice of orbitals often changes a share by 10 to 60% of itself, and typically moves a centre by 0.1 eV, or by 0.3 for an early metal's d and 0.7 for a metal's p."}, "notes": ["Our DFT code projects the states on free atoms' orbitals, made orthogonal by Löwdin's method, and our own script averages over energy, so counts and shares are approximate.", "A shell's centre is the mean energy of the middle 80% of its filled states, over all its element's atoms, and its marks are the means around their 10% and 90% points. Its count includes its share of the bonds, so a formally empty shell has one too.", "Energies are from the valence-band top, and states are counted down to −12 eV, or −17 for I 5p. A shell may have gaps between its marks, so its centre is a mean and needn't be a level. Weight in a distant band can pull a mark far out, and the centre too.", "The shares of the highest filled and the lowest empty state are means over any states that are degenerate with them. Those within 0.3 eV can differ, since a flatter band nearby can outweigh that state.", "The rest of the states lies in shells that aren't named, such as most elements' outer s, or in no orbital, as between the atoms. At the lowest empty state it is so large that the named shells are a poor description. Most metals' empty p shells aren't projected on, so their neighbours' counts and shares take in part of that weight.", "The empty d shell of Sr is projected on for the shares, and not for the counts.", "The d shell of Sr is wide enough to take in part of the neighbours' states, so its weight in the filled states can be too high.", "These states are calculated without spin–orbit coupling, which would split I 5p.", "The remaining notes are on the crystal's structure and ground state.", "The gap in r²SCAN+rVV10 is typically 20 to 30% too narrow, by our tests.", "With spin–orbit coupling a gap in r²SCAN+rVV10 is usually too narrow, so it needn't be nearer the real one than the gap without."], "values": {"filled_shells": {"H 1s": {"electrons_per_atom": 1.7, "centre_eV": -1.53, "lower_mark_eV": -3.1, "upper_mark_eV": -0.7}, "I 5p": {"electrons_per_atom": 5.7, "centre_eV": -1.78, "lower_mark_eV": -3.0, "upper_mark_eV": -0.8}}, "shares_within_0.3_eV_of_the_valence_band_top_percent": {"I 5p": 73, "H 1s": 22, "Sr 4d": 3, "the rest": 2}, "shares_within_0.3_eV_of_the_conduction_band_bottom_percent": {"Sr 4d": 69, "I 5p": 3, "the rest": 28}, "shares_of_the_highest_filled_state_percent": {"I 5p": 73, "H 1s": 25, "the rest": 2}, "shares_of_the_lowest_empty_state_percent": {"Sr 4d": 52, "I 5p": 4, "the rest": 44}}, "structure": {"origin_choice": 2, "cell": {"a": 4.303, "c": 8.381}, "sites": [["Sr", "2c", 0.25, 0.25, 0.1551], ["H", "2a", 0.75, 0.25, 0], ["I", "2c", 0.25, 0.25, 0.6678]], "relaxed_in": "r²SCAN+rVV10", "starting_structure": "a calculated one from the Materials Project"}, "ground_state": {"method": "r²SCAN+rVV10", "program": "our DFT code", "energy_above_hull_meV_per_atom": 0, "magnetic_order": "none"}, "run_times": {"this_property": ["Our DFT code, r²SCAN+rVV10 single point with density of states, 2 runs (6 atoms, 108 k-points, 1,183-point k-mesh for the density of states): 5 to 8 s each on 16 vCPUs (AMD EPYC).", "Of these, the runs added for the analysis of the shells (methods run: r²SCAN+rVV10) used 80 vCPU-seconds.", "Of these, the runs added for the analysis of the band edges (methods run: r²SCAN+rVV10) used 2.1 vCPU-minutes.", "A calculation may also rest on runs that weren't added for it."]}}